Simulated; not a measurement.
{"formula": "TiZn2In", "space_group": "P4/mmm", "property": "electric field gradients and quadrupole couplings", "method": {"name": "r²SCAN", "program": "dft", "known_error": "In our tests on 74 crystals, 83 quadrupole couplings of various elements lay typically 10% from the measured ones, and within 25% four times in five, though small ones can be far off."}, "notes": ["The gradients are for atoms at rest. Vzz is the tensor's principal value of largest size. A coupling is the size of eQVzz/h, for the isotope's tabulated quadrupole moment Q (Stone, IAEA, INDC(NDS)-0833, 2021).", "Spin–orbit coupling is left out, which can move the gradients at and beside In. In our tests it moved some heavy elements' by next to nothing, and Bi's in Bi₂Se₃ by over half."], "caution": "Some of these results are doubtful; see the notes after them.", "values": {"sites": {"Ti": {"Vzz_1e21_V_per_m2": -0.34, "asymmetry": 0.0, "isotope": "49Ti", "quadrupole_coupling_size_MHz": 2.02, "highest_NQR_line_MHz": 0.433}, "Zn": {"Vzz_1e21_V_per_m2": 4.55, "asymmetry": 0.13, "isotope": "67Zn", "quadrupole_coupling_size_MHz": 13.4, "highest_NQR_line_MHz": 4.01}, "In": {"Vzz_1e21_V_per_m2": 13.0, "asymmetry": 0.0, "Vzz_axis": "along c", "isotope": "115In", "quadrupole_coupling_size_MHz": 243, "highest_NQR_line_MHz": 40.5}}}, "structure": {"cell": {"a": 4.043, "c": 4.03}, "sites": [["Ti", "1a", 0, 0, 0], ["Zn", "2e", 0, 0.5, 0.5], ["In", "1c", 0.5, 0.5, 0]], "relaxed_in": "r²SCAN", "starting_structure": "a calculated one from the Open Quantum Materials Database"}, "ground_state": {"method": "r²SCAN", "program": "dft", "energy_above_hull_meV_per_atom": 0, "magnetic_order": "none"}, "notes_on_the_results": {"notes": ["By Löwdin's projections, In's p orbital along the axis of Vzz holds 0.96 electrons, and the two across it 1.06 each on average. These counts move charge from anions to cations, so they compare only between sites with like neighbours, and to about 0.03 electron. In our tests an imbalance of under 0.2 electron followed the gradient poorly.", "At Ti and Zn, a coarser mesh of k-points may change the gradient by up to a quarter, or by 0.04 × 10²¹ V/m² where it is small."]}, "run_times": {"this_property": ["r²SCAN single point with electric field gradients (4 atoms, 14,896 k-points): 16 s on 16 vCPUs (AMD EPYC).", "r²SCAN single point with electric field gradients (4 atoms, 5,600 k-points): 23 s on 4 vCPUs (AMD EPYC).", "r²SCAN single point (4 atoms, 3,168 k-points): 19 s on 4 vCPUs (AMD EPYC).", "Together these used 7.1 vCPU-minutes."]}}